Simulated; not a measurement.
{"formula": "ZrO2", "space_group": "Pbca", "property": "point defect", "of": {"defect": "S on O's site", "site": ["O", "8c", 0.1277, 0.7104, 0.3742]}, "method": {"name": "DD-RSH-CAM supercell at one k-point, with the atoms held where r²SCAN left them after a search in PBEsol, and corrected for its size", "program": "VASP 6.6.1, with our DFT code for the band gap and the permittivities, and pydefect 0.10.1 for the correction"}, "notes": ["No charge more positive than +4 was calculated, though it may reach one, so a level may be missing. An electron that might trap itself beside it wasn't sought. Only the nearest neighbours are listed, so longer bonds may be left out.", "The remaining notes are on the crystal's structure and ground state.", "The gap in r²SCAN is typically 20 to 30% too narrow, by our tests."], "caution": "Some of these results are doubtful; see the notes after them.", "structure": {"cell": {"a": 5.099, "b": 10.092, "c": 5.27}, "sites": [["Zr", "8c", 0.247, 0.1156, 0.0342], ["O", "8c", 0.0021, 0.0222, 0.7388], ["O", "8c", 0.1277, 0.7104, 0.3742]], "relaxed_in": "r²SCAN", "starting_structure": "a calculated one from the Materials Project"}, "values": {"host_band_gap_eV": 6.29, "stable_charges": [4, 2, 0], "further_charges_may_be_stable": true, "transition_levels": [{"charges": "+4/+2", "above_valence_band_eV": 2.42, "below_conduction_band_eV": 3.87}, {"charges": "+2/0", "above_valence_band_eV": 2.59, "below_conduction_band_eV": 3.7}]}, "ground_state": {"method": "r²SCAN", "program": "our DFT code", "energy_above_hull_meV_per_atom": 13, "magnetic_order": "none"}, "notes_on_the_results": {"notes": ["Charges from +4 to −2 were calculated, in a supercell of 96 atoms whose images lie 10.5 Å apart. There, at one mean-value k-point, away from Γ, VASP relaxed 24 defect structures with PBEsol, and then, with r²SCAN, the best at each charge that the defect held. A relaxation stops, often at its first step in the second functional, once it is predicted to gain under 4 meV more in the first or 8 meV in the second, and that gain is counted. One that runs out of steps may have up to 50 meV left. The size correction (after Kumagai and Oba) uses a static permittivity of 22 to 28 by axis. Of two sites it is on the one that is lowest at a charge of 0, by 0.80 eV in PBEsol. Its other charges were started only there, and on another site its levels may differ.", "VASP then ran DD-RSH-CAM on five of the defect's structures and on the perfect cell, with the atoms held. Those are the states that were stable in r²SCAN or might become so, and the hybrid hasn't tested any other charge. The valence-band top is the perfect cell's highest level, moved by r²SCAN's step from its k-point to the true top, and the gap of 6.3 eV is DD-RSH-CAM's by our DFT code. DD-RSH-CAM's share of exact exchange falls from 100% at short range to 20% at long range, which is the inverse of the crystal's electronic permittivity, and is half way between at 0.3 Å. Where a band edge is made of d levels whose shell isn't full, DD-RSH-CAM's gap can be far too wide: by 1 to 3 eV in the monoxides from MnO to NiO (Liu et al., 2020, J. Phys.: Condens. Matter 32, 015502). In our tests it is 0.7 eV too wide in TiO₂, whose shell is empty, and in LiCoO₂, whose cobalt has no moment, it is 6.5 eV where HSE06 gives 4.2.", "As the Fermi level rises through the gap, the defect's charge goes from +4 to +2, then 0. (+4/+2) lies 2.42 eV above the valence-band top and 3.87 eV below the conduction-band bottom. It takes more than one electron at once (negative U), and there the charge +3 lies 1.03 eV higher. (+2/0) lies 2.59 eV above the valence-band top and 3.70 eV below the conduction-band bottom. It takes more than one electron at once (negative U), and there the charge +1 lies 0.51 eV higher. No negative state was found to be stable in the gap.", "Counting from the valence-band top, the study from r²SCAN's energies, in HSE06's gap of 5.4 eV, has (+4/+2) at 1.62 eV; (+2/0) at 1.90 eV. That puts (+4/+2) 3.76 eV and (+2/0) 3.48 eV below HSE06's conduction-band bottom.", "At a charge of 0, it has 3 Zr at 2.38 to 2.52 Å and 5 O at 2.63 to 2.88 Å, where O had 3 Zr at 2.05 to 2.19 Å and 5 O at 2.54 to 2.98 Å, and lies 0.4 Å off the site. At a charge of +2, it has 1 O at 1.71 Å, where O had 3 Zr at 2.05 to 2.19 Å (of which 3 Zr are now 2.39 to 2.89 Å away), and lies 0.7 Å off the site. At a charge of +4, it has 2 O at 1.59 Å, where O had 3 Zr at 2.05 to 2.19 Å (of which 3 Zr are now 2.43 to 3.62 Å away), and lies 1.3 Å off the site, and one Zr atom has moved 0.7 Å away from the defect's site.", "At a charge of +4, DD-RSH-CAM leaves a force of 1.7 eV/Å, net of any in the perfect cell, on an atom, so that state might gain up to some tenths of an eV by relaxing.", "The remaining notes are on the crystal's structure and ground state.", "The crystal lies 13 meV per atom above another structure of this formula, a measured one (COD 2300296) in space group P2_1/c."], "on_the_method": {"known_error": "This sort of defect wasn't checked systematically, but donors' levels deeper than 0.1 eV were 0.4 eV from measured ones on average, and anion vacancies' 0.2 eV."}}, "run_times": {"this_property": ["Our DFT code, r²SCAN DFPT permittivity and Born charges with their ground state (24 atoms, 48 k-points, further k-points of its own for the field's response): 17 s on 16 vCPUs (AMD EPYC).", "Our DFT code, RPA@r²SCAN dielectric matrix at one q-point with its ground state (24 atoms, 4 k-points, 1,131 empty bands, 150 eV screening cutoff): 21 s on 16 vCPUs (AMD EPYC).", "Our DFT code, DD-RSH-CAM single point (24 atoms, 18 k-points): 45 s on 16 vCPUs (AMD EPYC).", "Our DFT code, DD-RSH-CAM's screened stand-in single point with band energies (24 atoms, 18 k-points, bands at 3 k-points): 81 s on 16 vCPUs (AMD EPYC).", "Our DFT code, r²SCAN single point (24 atoms, 48 k-points): 15 s on 4 vCPUs (AMD EPYC).", "Our DFT code, HSE06 single point with band energies (24 atoms, 18 k-points, bands at 3 k-points): 66 s on 16 vCPUs (AMD EPYC).", "Our DFT code, r²SCAN single point with band energies (24 atoms, 64 k-points, bands at 4 k-points): 18 s on 4 vCPUs (AMD EPYC).", "Our DFT code, r²SCAN DFPT Γ-point phonons, permittivity and Born charges with their ground state (24 atoms, 48 k-points, further k-points of its own for the field's response): 71 s on 16 vCPUs (AMD EPYC).", "pydefect, finite-size charge corrections, 28 runs: 2 to 3 s each on 4 vCPUs (AMD EPYC), summing to 57 s.", "Its runs, timed or not, include those on the perfect crystal, and the semilocal search for the defect's structures."]}}